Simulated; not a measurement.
{"film": "amorphous In–Zn oxide (In:Zn = 2:1)", "defect": "one H in an oxygen vacancy", "method": "Plane-wave PAW DFT in VASP 6.6.1, with the potentials In_d, Ga_d_GW, Zn, O and H, at 450 eV, in a periodic amorphous cell of about 72 metal atoms, made self-consistent at the one k-point (¼, ¼, ¼). Each run begins with a rough one in PBEsol, which in a charged cell gives a BRMIX warning, as it starts from neutral atoms. Every run is a single point at a structure that r²SCAN relaxed in our DFT code, in a cell that a learned potential had quenched. A defect's structure is a minimum from a search about one site. It needn't be the lowest there, nor its charge the stable one. The cell has one defect for about 100 O, and a uniform background cancels any charge. Its O are matched to the perfect film's by the least movement, which also names any vacant site, and a distance from the defect is from the nearest of that site and its H. r²SCAN and LAK are meta-GGAs, and HSE06 is a screened hybrid. A hyperfine coupling, as ESR or ENDOR sees it, is between the cell's one unpaired electron and a nucleus, with the atoms at rest, scalar relativity and no spin–orbit coupling. It has an isotropic (Fermi contact) part and a dipolar one, and its principal values include both. The core's polarisation is included for O, and left out for the metals. The nuclear g-factors are 5.586 for ¹H, −0.758 for ¹⁷O, 1.231 for ¹¹⁵In, 1.344 for ⁶⁹Ga and 0.350 for ⁶⁷Zn, from PySCF's table. An atom's spin is that within its own sphere, so the atoms' spins add up to less than one, and H's small sphere holds only about 37% of a neutral H atom's. The spread is the share of the atoms over which the spin lies, by the participation ratio of their spins' sizes. The pattern's standard deviation is that in field of all the ESR lines together, resolved splittings included, from the couplings of all the cell's In, Ga and H, taken as those isotopes, over all directions, at a g of 2 and in a much greater field. It isn't one line's width, and where one nucleus gives most of it, ESR may see separate lines. In, Ga and Zn count as bonded to O within 2.65, 2.35 and 2.5 Å, and to H within 2.45, 2.2 and 2.25, and H to O within 1.3.", "film's_making": "The film is modelled by 8 cubic, periodic and stoichiometric cells of 168 atoms, with no surface and no hydrogen of their own. A learned potential cooled each from a melt, at 30 K/ps from 1,900 to 700 K, at no pressure. Most compositions were cooled more slowly, but those like this one then tend to crystallise. r²SCAN relaxed the cells to zero pressure, though a cube keeps a shear stress of about 1 GPa, and aged them: it put a vacancy (neutral, and +2) or a proton at each O, or a hydride beside each metal atom, relaxed, undid that and relaxed again, and kept any form that was over 0.04 eV lower with no O–O or metal–metal bond. A wider search can still find lower ones. A sputtered or ALD film isn't made so, and its structure may differ.", "known_errors": "Such a form is almost never the stable one, and many sites have none. Of about 2,100, 99% lay over the mean of the two neighbouring charges in HSE06, and a neutral H atom by 1.7 to 3.2 eV. In eight small radicals in r²SCAN, each element's largest principal values were on average within 3% of those of PySCF with all electrons. In another, whose spin lies in a p orbital of O, r²SCAN's isotropic part there was 50% too large, and HSE06's 4%. At a Zn with spin in its d shell, the core's term that is left out can exceed the isotropic coupling. In six defects' cells in r²SCAN, four k-points moved the largest isotropic coupling by at most 3%, though in three the gap closed, so a larger cell, which wasn't tried, might not hold the electron so. LAK's and HSE06's values are at r²SCAN's structure, and would differ at their own. No second code has repeated a film.", "lab_check": "Against the largest principal values at ten nuclei, of interstitial Zn in ZnSe, H in CaF₂, muonium in MgO and the radicals ZnH, GaO and InO, HSE06's median miss was 5%, with eight within 30%, which passes our bars of 15% and three quarters. r²SCAN's was 5%, and LAK's 6%. But the only Ga and In among them, in GaO and InO, were 46 and 68% too small in HSE06, 30 and 44% in r²SCAN, and 10 and 12% in LAK. We found no measured coupling of a vacancy, or in a film.", "series": "Hyperfine couplings: single H atoms in oxygen vacancies in amorphous In–Zn oxide (In:Zn = 2:1)", "cell": {"name": "cell 7, site 78, from a later search", "atoms_with_no_defect": "In48 Zn24 O96", "side_Å": 13.01, "film's_density_g/cm³": 6.48}, "charge": "0", "hydrogen_is": "H on metal", "metals_about_the_vacant_site_in_the_perfect_film": "In3Zn", "atoms_within_4_Å_of_the_defect_or_described_below,_by_their_numbers_in_this_cell,_xyz_in_Å": "the vacant site: 2.60 1.07 -1.27; H 167: 0.00 0.00 0.00; In 5: 1.82 -0.49 -1.01; Zn 60: 0.11 0.20 1.75; In 7: -1.52 0.00 -1.33; In 32: 1.03 2.52 -1.60; In 26: 4.12 1.25 -2.86; O 95: 3.92 -0.72 -1.64; O 128: 1.91 -0.83 1.09; O 150: -1.01 2.04 -1.15; O 117: 0.23 -0.39 -2.57; O 94: -1.17 -1.27 2.22; O 135: -1.25 1.64 2.05; O 76: 5.20 2.41 -1.40; O 109: -1.79 -2.20 -1.12; O 155: 2.51 4.08 -1.72; O 89: 2.72 0.48 -4.28; O 121: 3.84 2.29 1.27; Zn 65: -1.59 -2.53 0.76; O 98: -3.10 0.02 0.06; O 105: 0.98 3.37 0.46; O 130: 1.70 -2.53 -1.45; O 142: 0.61 2.61 -3.60; In 22: 3.61 0.17 1.88; In 28: 4.25 3.94 -0.26; In 29: -1.08 3.26 0.68; O 103: 1.65 1.01 3.00; O 127: 3.90 3.12 -4.08; O 118: 0.04 -3.67 0.79; In 41: 0.41 0.72 -4.45; Zn 66: 6.31 1.24 -0.13; Zn 69: 2.17 2.88 2.15; In 3: 2.05 -2.94 1.58; Zn 64: 5.22 -1.67 -0.11; O 75: 5.63 -0.08 1.08", "about_this_form": ["This form is a minimum in r²SCAN, but not in HSE06. Relaxing it in HSE06 in our DFT code led to another structure, with a move of 1.0 Å and a formation energy about 0.2 eV lower. All values here, HSE06's included, are at r²SCAN's structure."], "electrons": "one more than O²⁻, OH⁻, H⁻ and H₂ need", "spin's_spread": {"r²SCAN": 0.075, "LAK": 0.07, "HSE06": 0.065}, "atom_with_the_most_spin_in_its_sphere": {"r²SCAN": "In 32", "LAK": "In 32", "HSE06": "In 32"}, "nuclei,_which_are_any_H_and_the_atoms_with_the_most_spin_or_contact_density": [{"nucleus": "¹H of atom 167", "neighbours_(and_how_many_O_each_metal_has)": "Zn at 1.77 Å (4 O), In at 2.02 Å (5 O), In at 2.14 Å (4 O); nearest O at 2.35 and 2.55 Å", "spin_in_s,_p_and_d": {"r²SCAN": "0.032 0.000 0.000", "LAK": "0.027 0.000 0.000", "HSE06": "0.028 0.000 0.000"}, "isotropic_coupling_MHz": {"r²SCAN": 123, "LAK": 104, "HSE06": 108}, "principal_values_MHz": {"r²SCAN": [121, 123, 126], "LAK": [102, 104, 107], "HSE06": [105, 107, 111]}}, {"nucleus": "¹¹⁵In of atom 32", "neighbours": "O at 2.05, 2.14, 2.15 and 2.22 Å; nearest metal Zn at 2.91 Å", "from_the_defect_Å": 2.17, "in_the_perfect_film": "O at 2.02, 2.09, 2.09, 2.17 and 2.30 Å; nearest metal Zn at 2.90 Å", "moved_from_there_Å": 0.23, "spin_in_s,_p_and_d": {"r²SCAN": "0.033 0.065 0.011", "LAK": "0.032 0.073 0.010", "HSE06": "0.039 0.066 0.011"}, "isotropic_coupling_MHz": {"r²SCAN": 943, "LAK": 935, "HSE06": 1027}, "principal_values_MHz": {"r²SCAN": [870, 872, 1088], "LAK": [856, 857, 1092], "HSE06": [950, 951, 1181]}}, {"nucleus": "¹¹⁵In of atom 5", "neighbours": "O at 2.09, 2.14, 2.21 and 2.23 Å; H at 2.14 Å; nearest metal In at 3.17 Å", "from_the_defect_Å": 1.76, "in_the_perfect_film": "O at 2.05, 2.06, 2.11, 2.17 and 2.19 Å; nearest metal Zn at 3.11 Å", "moved_from_there_Å": 0.45, "spin_in_s,_p_and_d": {"r²SCAN": "0.041 0.041 0.012", "LAK": "0.044 0.047 0.010", "HSE06": "0.049 0.042 0.012"}, "isotropic_coupling_MHz": {"r²SCAN": 1246, "LAK": 1250, "HSE06": 1346}, "principal_values_MHz": {"r²SCAN": [1193, 1194, 1351], "LAK": [1190, 1194, 1366], "HSE06": [1288, 1292, 1460]}}, {"nucleus": "¹⁷O of atom 95", "neighbours_(and_how_many_O_each_metal_has)": "In at 2.21 Å (4 O), Zn at 2.22 Å (5 O), In at 2.33 Å (6 O), In at 2.33 Å (5 O)", "from_the_defect_Å": 2.26, "in_the_perfect_film": "Zn at 2.04 Å (5 O), Zn at 2.09 Å (5 O), In at 2.18 Å (6 O), In at 2.31 Å (6 O)", "moved_from_there_Å": 0.81, "spin_in_s,_p_and_d": {"r²SCAN": "0.006 0.068 0.000", "LAK": "0.006 0.071 0.000", "HSE06": "0.007 0.067 0.000"}, "isotropic_coupling_MHz": {"r²SCAN": -53.8, "LAK": -55.2, "HSE06": -55.3}, "principal_values_MHz": {"r²SCAN": [-40.5, -41.1, -79.8], "LAK": [-42.7, -43.0, -79.9], "HSE06": [-41.5, -42.3, -82.1]}}, {"nucleus": "¹⁷O of atom 117", "neighbours_(and_how_many_O_each_metal_has)": "In at 2.13 Å (6 O), In at 2.18 Å (5 O), In at 2.19 Å (6 O), In at 2.23 Å (4 O)", "from_the_defect_Å": 2.61, "in_the_perfect_film": "In at 2.10 Å (6 O), In at 2.17 Å (6 O), In at 2.18 Å (6 O), In at 2.19 Å (5 O)", "moved_from_there_Å": 0.27, "spin_in_s,_p_and_d": {"r²SCAN": "0.003 0.043 0.000", "LAK": "0.003 0.045 0.000", "HSE06": "0.003 0.044 0.000"}, "isotropic_coupling_MHz": {"r²SCAN": -22.3, "LAK": -26.6, "HSE06": -23.3}, "principal_values_MHz": {"r²SCAN": [-13.5, -14.0, -39.3], "LAK": [-18.0, -18.5, -43.3], "HSE06": [-14.2, -14.6, -41.0]}}, {"nucleus": "¹¹⁵In of atom 26", "neighbours": "O at 2.09, 2.14, 2.15, 2.25 and 2.33 Å; nearest metal Zn at 3.09 Å", "from_the_defect_Å": 2.21, "in_the_perfect_film": "O at 2.07, 2.12, 2.14, 2.28, 2.31 and 2.38 Å; nearest metal Zn at 3.09 Å", "moved_from_there_Å": 0.19, "spin_in_s,_p_and_d": {"r²SCAN": "0.006 0.005 0.005", "LAK": "0.005 0.004 0.005", "HSE06": "0.007 0.006 0.004"}, "isotropic_coupling_MHz": {"r²SCAN": 191, "LAK": 123, "HSE06": 200}, "principal_values_MHz": {"r²SCAN": [180, 182, 212], "LAK": [111, 113, 144], "HSE06": [188, 190, 222]}}, {"nucleus": "¹¹⁵In of atom 41", "neighbours": "O at 2.08, 2.14, 2.14, 2.19, 2.26 and 2.33 Å; nearest metal Zn at 3.04 Å", "from_the_defect_Å": 3.87, "in_the_perfect_film": "O at 2.10, 2.14, 2.16, 2.18, 2.22 and 2.32 Å; nearest metal Zn at 3.03 Å", "moved_from_there_Å": 0.13, "spin_in_s,_p_and_d": {"r²SCAN": "-0.001 -0.001 0.000", "LAK": "-0.001 -0.001 0.000", "HSE06": "-0.001 -0.001 0.000"}, "isotropic_coupling_MHz": {"r²SCAN": -32.1, "LAK": -35.6, "HSE06": -30.9}, "principal_values_MHz": {"r²SCAN": [-31.7, -31.9, -32.6], "LAK": [-35.0, -35.5, -36.3], "HSE06": [-30.4, -30.9, -31.4]}}], "ESR_pattern's_standard_deviation_mT": {"whole": {"r²SCAN": 162.2, "LAK": 161.4, "HSE06": 175.7}, "without_the_nucleus_that_adds_most": {"r²SCAN": 99.5, "LAK": 97.6, "HSE06": 108.2}}, "run_times": ["r²SCAN single point with spin, and hyperfine couplings, in VASP (168 atoms): 1,563 s on 16 vCPUs (Intel Xeon).", "LAK single point with spin, and hyperfine couplings, in VASP (168 atoms): 2,341 s on 16 vCPUs (AMD EPYC).", "HSE06 single point with spin, and hyperfine couplings, in VASP (168 atoms): 2,676 s on 32 vCPUs (Intel Xeon)."]}